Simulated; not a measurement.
{"formula": "PrHo3S6", "space_group": "P2_1/m", "property": "band gap", "method": {"name": "HSE06, without phonons or spin–orbit coupling", "program": "our DFT code", "known_error": "In our tests on six semiconductors with 4f electrons in the core, HSE06's gap was narrower than the measured one, mostly an edge of absorption, by 0.35 eV on average and by up to 0.6."}, "notes": ["Real 4f levels can lie within the gap, and absorb light below it.", "The remaining notes are on the crystal's structure and ground state.", "Pr and Ho are calculated as trivalent, with their 4f electrons held in the core, so those moments and levels are left out. Their PAW files are pslibrary's, regenerated with an added f projector that was set by agreement with VASP."], "values": {"band_gap_eV": 1.79, "gap_type": "direct", "valence_top_at": "Γ", "conduction_bottom_at": "Γ", "least_direct_gap_eV": 1.79}, "structure": {"cell": {"a": 11.043, "b": 3.979, "c": 11.321, "beta": 108.8}, "sites": [["Pr", "2e", 0.0497, 0.25, 0.1954], ["Ho", "2e", 0.1615, 0.25, 0.5871], ["Ho", "2e", 0.4421, 0.25, 0.3328], ["Ho", "2e", 0.6797, 0.25, 0.0019], ["S", "2e", 0.1195, 0.25, 0.9635], ["S", "2e", 0.3943, 0.25, 0.558], ["S", "2e", 0.4778, 0.25, 0.1115], ["S", "2e", 0.7332, 0.25, 0.7715], ["S", "2e", 0.8024, 0.25, 0.2514], ["S", "2e", 0.918, 0.25, 0.5928]], "relaxed_in": "r²SCAN", "starting_structure": "a calculated one from the Materials Project"}, "ground_state": {"method": "r²SCAN", "program": "our DFT code", "energy_above_hull_meV_per_atom": 0, "band_gap_eV": 1.32, "magnetic_order_without_4f_moments": "none"}, "run_times": {"this_property": ["Our DFT code, HSE06 single point with band energies (20 atoms, 36 k-points, bands at 3 k-points): 21 min on 32 vCPUs (AMD EPYC)."]}}